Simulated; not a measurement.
{"formula": "Mg2Pd3Zn", "space_group": "Cmmm", "property": "plasma frequency and Fermi velocity", "method": {"name": "r²SCAN", "program": "The DFT code and BoltzTraP2 26.3.1", "known_error": "In our tests on 28 metals, its plasma frequencies missed the measured ones by 13% in the median and were mostly too high, most of all in the magnets Fe and FeSn, at 1.7 and 2.6 times the measured."}, "notes": ["BoltzTraP2 interpolated the bands from 3678 irreducible k-points. The sums over the Fermi surface are at 300 K, without spin–orbit coupling. The plasma frequency is Drude's, unscreened. All electrons are taken to have one mean free path λ, which isn't calculated. Correlations that make electrons heavier are left out."], "values": {"plasma_frequency_eV": 6.62, "rms_fermi_velocity_1e5_m_per_s": 10.6, "resistivity_times_mean_free_path_1e-16_ohm_m2": 12.5, "lowest_plasma_frequency_eV": 5.8, "highest_plasma_frequency_eV": 7.99, "resistivity_times_mean_free_path_along_best_axis_1e-16_ohm_m2": 8.99, "resistivity_times_mean_free_path_along_worst_axis_1e-16_ohm_m2": 15.8}, "structure": {"cell": {"a": 4.219, "b": 12.654, "c": 6.76}, "sites": [["Mg", "2a", 0, 0, 0], ["Mg", "2d", 0, 0, 0.5], ["Mg", "4i", 0, 0.3336, 0], ["Pd", "4l", 0, 0.5, 0.2571], ["Pd", "8n", 0, 0.1691, 0.2617], ["Zn", "4j", 0, 0.3343, 0.5]], "relaxed_in": "r²SCAN", "starting_structure": "a calculated one from the Alexandria database"}, "ground_state": {"method": "r²SCAN", "program": "dft", "energy_above_hull_meV_per_atom": 6, "magnetic_order": "none"}, "notes_on_the_results": {"notes": ["The plasma frequency is 7.99 eV along c, 5.83 along a and 5.80 along b, with a root mean square of 6.62. On their own k-mesh, these sums have 0.22 states per eV and atom at the Fermi level.", "The resistivity times λ is 8.99 × 10⁻¹⁶ Ω m² along c, 15.5 along a and 15.8 along b, with a harmonic mean of 12.5."]}, "run_times": {"this_property": ["r²SCAN single point with band energies, 13 runs (12 atoms, 240 k-points): from 11 s (bands at 88 k-points) to 31 s (bands at 920 k-points) on 16 vCPUs (AMD EPYC), summing to 4.5 min.", "BoltzTraP2, band interpolation and Boltzmann transport, 4 runs (12 atoms, 7 bands): from 19 s (204 irreducible k-points) to 22 s (1,367 irreducible k-points) on 4 vCPUs (AMD EPYC), summing to 80 s.", "BoltzTraP2, band interpolation and Boltzmann transport (12 atoms, 7 bands, 3,678 irreducible k-points): 53 s on 32 vCPUs (Intel Xeon).", "Together these used 1.8 vCPU-hours."]}}